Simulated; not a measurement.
{"formula": "LaSc(PO4)2", "space_group": "P-3m1", "property": "orbital make-up of the electronic states", "method": {"name": "r²SCAN, with Löwdin's projections of the states", "program": "our DFT code", "known_error": "In our tests on 61 crystals, our DFT code and VASP agreed within 0.05 eV on a centre and 1 point on a share nine times in ten, but another choice of orbitals often changes a share by 10 to 60% of itself, and typically moves a centre by 0.1 eV, or by 0.3 for an early metal's d and 0.7 for a metal's p."}, "notes": ["Our DFT code projects the states on free atoms' orbitals, made orthogonal by Löwdin's method, and our own script averages over energy, so counts and shares are approximate.", "A shell's centre is the mean energy of the middle 80% of its filled states, over all its element's atoms, and its marks are the means around their 10% and 90% points. Its count includes its share of the bonds, so a formally empty shell has one too.", "What a shell has below the lowest energy that is counted, as in the 2s bands of N, O and F, is left out, so its count can be short.", "Energies are from the valence-band top, and states are counted down to −12 eV. A shell may have gaps between its marks, so its centre is a mean and needn't be a level. Weight in a distant band can pull a mark far out, and the centre too.", "The shares of the highest filled and the lowest empty state are means over any states that are degenerate with them. Those within 0.3 eV can differ, since a flatter band nearby can outweigh that state.", "The rest of the states lies in shells that aren't named, such as most elements' outer s, or in no orbital, as between the atoms. Most metals' empty p shells aren't projected on, so their neighbours' counts and shares take in part of that weight.", "The d shells of La and Sc are wide enough to take in part of the neighbours' states, so their weight in the filled states can be too high.", "The f shell of La is empty in the free atom, so its count is mixed in from other states, and its weight in the filled states depends much on the projection.", "r²SCAN puts the empty f levels of La too low, so their share of the lowest empty states can be too high.", "The remaining notes are on the crystal's structure and ground state.", "The gap in r²SCAN is typically 20 to 30% too narrow, by our tests."], "structure": {"cell": {"a": 5.171, "c": 6.928}, "sites": [["La", "1a", 0, 0, 0], ["Sc", "1b", 0, 0, 0.5], ["P", "2d", "1/3", "2/3", 0.2259], ["O", "2d", "1/3", "2/3", 0.0059], ["O", "6i", 0.1715, 0.8285, 0.2994]], "relaxed_in": "r²SCAN", "starting_structure": "a calculated one from the Alexandria database"}, "values": {"filled_shells": {"La 5d": {"electrons_per_atom": 1.0, "centre_eV": -2.91, "lower_mark_eV": -5.8, "upper_mark_eV": -0.8}, "La 4f": {"electrons_per_atom": 0.2, "centre_eV": -1.77, "lower_mark_eV": -5.0, "upper_mark_eV": -0.4}, "Sc 3d": {"electrons_per_atom": 1.1, "centre_eV": -3.86, "lower_mark_eV": -7.0, "upper_mark_eV": -1.1}, "P 3p": {"electrons_per_atom": 1.0, "centre_eV": -4.98, "lower_mark_eV": -5.9, "upper_mark_eV": -2.8}, "O 2p": {"electrons_per_atom": 5.0, "centre_eV": -2.66, "lower_mark_eV": -6.0, "upper_mark_eV": -0.5}}, "shares_within_0.3_eV_of_the_valence_band_top_percent": {"O 2p": 97, "La 5d": 1, "Sc 3d": 1, "the rest": 1}, "shares_within_0.3_eV_of_the_conduction_band_bottom_percent": {"La 4f": 73, "Sc 3d": 21, "O 2p": 2, "La 5d": 1, "P 3p": 1, "the rest": 3}, "shares_of_the_highest_filled_state_percent": {"O 2p": 99, "the rest": 1}, "shares_of_the_lowest_empty_state_percent": {"La 4f": 57, "Sc 3d": 36, "P 3p": 2, "O 2p": 1, "the rest": 4}}, "ground_state": {"method": "r²SCAN", "program": "our DFT code", "energy_above_hull_meV_per_atom": 62, "magnetic_order": "none"}, "run_times": {"this_property": ["Our DFT code, r²SCAN single point with density of states (12 atoms, 144 k-points, 1,352-point k-mesh for the density of states): 14 s on 16 vCPUs (AMD EPYC)."]}}